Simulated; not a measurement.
{"formula": "CoPdZn2", "space_group": "P4/mmm", "property": "altermagnetism and spin splitting", "method": {"name": "r²SCAN", "program": "dft", "known_error": "Its classing of a given order agreed with a second analysis for all 137 antiferromagnets in our tests, so it is as sure as the calculated order and structure."}, "notes": ["The remaining notes are on the crystal's structure and ground state.", "r²SCAN puts the magnetic metals Cr, Fe and Co too low in energy beside many of their compounds, so one that has been made can seem unstable, most of all where that element is among its competing phases.", "r²SCAN can give a metal moments that are too large, or that the real one lacks, and can choose the wrong order."], "caution": "The crystal's structure or ground state is in some doubt; see the notes after the results.", "structure": {"cell": {"a": 3.878, "c": 3.514}, "sites": [["Co", "1a", 0, 0, 0], ["Pd", "1c", 0.5, 0.5, 0], ["Zn", "2e", 0, 0.5, 0.5]], "relaxed_in": "r²SCAN", "starting_structure": "a calculated one from the Alexandria database"}, "values": {"is_altermagnet": false, "largest_spin_moment_within_a_sphere_μB": 1.73}, "ground_state": {"method": "r²SCAN", "program": "dft", "energy_above_hull_meV_per_atom": 88, "magnetic_order": "antiferromagnetic"}, "notes_on_the_results": {"notes": ["In the calculated order, spins are parallel out to 3.51 Å, and opposed in half of the Co–Co pairs at 3.88 Å and in half at 5.23 Å. The real crystal's pattern can be another.", "It isn't an altermagnet, since a translation takes one spin's atoms to the other's, which makes the two spins' bands the same at every k-point. None of the orders that were searched is one.", "The remaining notes are on the crystal's structure and ground state.", "The crystal's relaxation moved far from the starting structure."]}}